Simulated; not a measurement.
{"formula": "Rb2NaHoF6", "space_group": "I4/m", "property": "point defect", "of": {"defect": "Rb on Na's site"}, "method": {"name": "r²SCAN supercell at one k-point, searched from several starting structures in PBEsol, corrected for its size, and set against HSE06's band edges", "program": "VASP 6.6.1, with our DFT code for the band edges and the permittivity, and pydefect 0.10.1 for the correction"}, "notes": ["Charges from +2 to −2 were calculated, in a supercell of 60 atoms whose images lie 10.8 Å apart. There, at one mean-value k-point, away from Γ, VASP relaxed 16 defect structures with PBEsol, and then, with r²SCAN, the best at each charge that the defect held. A relaxation stops, often at its first step in the second functional, once it is predicted to gain under 4 meV more in the first or 8 meV in the second, and that gain is counted. One that runs out of steps may have up to 50 meV left. The size correction (after Kumagai and Oba) uses a static permittivity of 8.1 to 9.1 by axis.", "An electron that might trap itself beside it wasn't sought. Only the nearest neighbours are listed, so longer bonds may be left out.", "The remaining notes are on the crystal's structure and ground state.", "Ho is calculated as trivalent, with its 4f electrons held in the core, so their moment and levels are left out. Its PAW file is pslibrary's, regenerated with an added f projector that was set by agreement with VASP.", "The gap in r²SCAN is usually too narrow, but the 4f levels that are left out, above all Pr's and Tb's, can really lie inside a wide gap, and make the real one narrower still."], "caution": "Some of these results are doubtful; see the notes after them.", "values": {"stable_charges": null, "transition_levels": null, "formation_energy_with_fermi_level_at_valence_band_top_eV": null, "formation_energy_with_fermi_level_in_mid_gap_eV": null}, "structure": {"cell": {"a": 6.21, "c": 8.842}, "sites": [["Rb", "4d", 0, 0.5, 0.25], ["Na", "2a", 0, 0, 0], ["Ho", "2b", 0, 0, 0.5], ["F", "4e", 0, 0, 0.2569], ["F", "8h", 0.2311, 0.2824, 0]], "relaxed_in": "r²SCAN", "starting_structure": "a calculated one from the Materials Project"}, "ground_state": {"method": "r²SCAN", "program": "our DFT code", "energy_above_hull_meV_per_atom": 0, "magnetic_order_without_4f_moments": "none"}, "notes_on_the_results": {"notes": ["The band edges are HSE06's, by our DFT code, 8.9 eV apart. Aligned by the mean electrostatic potential, HSE06's valence-band top lies 1.04 eV below r²SCAN's, and its conduction-band bottom 0.18 eV above r²SCAN's, whose gap is 7.67 eV with the supercell's settings. The 4f electrons of Ho are held in the core, so any band edge, level or trapping that they would bring is left out. Unless it is said below, a deep level stays put while those edges move, so its depth changes by that edge's shift.", "The defect's levels aren't settled, since at a charge of −2 the whole cell rearranged. Started from the same rearrangement, the perfect supercell gains nothing that matters in PBEsol, so the rearrangement is the defect's own, and reaches too far for this cell.", "The study goes on without counting those runs of the defect, so none of the numbers below is settled. That leaves no calculated state at a charge of −2, though one there may be stable. It may lie far lower, so any formation energy below may be far too high, and any charge beyond those that were calculated is a guess. As the Fermi level rises through the gap, the defect's charge goes from +1 to 0, then −1. (+1/0) lies 2.44 eV above the valence-band top and 6.45 eV below the conduction-band bottom: its hole traps itself on a pair of F that were 2.97 Å apart. That comes from the closed shell's own orbital, counted from the band edge, which avoids the self-interaction that spreads such a carrier. This level moves with that edge, so HSE06's shift is no part of its depth. This study doesn't try the perfect crystal, which may trap a hole as deeply by itself. (0/−1) lies 8.83 eV above the valence-band top and 0.06 eV below the conduction-band bottom.", "At a charge of 0, it has 6 F at 2.51 to 2.58 Å, where Na had 6 F at 2.27 Å, and 2 F atoms have moved 0.7 to 0.8 Å off their sites. At a charge of −1, with one unpaired electron and 83% of the atoms' spin on one Ho and three Rb, it has 6 F at 2.55 to 2.70 Å, where Na had 6 F at 2.27 Å, and lies 0.4 Å off the site, and 2 F atoms have moved 1.0 to 1.3 Å off their sites. At a charge of +1 the defect has the trapped hole. It is shared by two F, which close from 2.97 to 1.98 Å and hold 62% and 34% of its orbital.", "Formation energy, not settled: 1.52 eV with the Fermi level in mid-gap (−0.92 eV at the valence-band top and 1.46 eV at the conduction-band bottom), under the conditions of growth that favour the defect most, with chemical potentials, counted from the elements at 0 K, of −4.65 eV for Rb and −4.91 eV for Na, in equilibrium with solid Rb₃HoF₆ from Alexandria. Under the conditions that favour it least, it costs 0.24 eV more. Where the energy is below zero, the defect would form until it had moved the Fermi level.", "At a charge of +1 the defect can capture an electron from the conduction-band bottom, which frees 6.45 eV. Its luminescence isn't settled, since its levels aren't, so these numbers are only for information. The atoms then move, by 14.2 amu^½ Å in mass-weighted distance, and give 2.76 eV to phonons, so the emission peaks at 3.69 eV. Of that relaxation, 0.69 eV is the correction for the cell's size, mostly for the ions' polarisation beyond it. The motion and its forces are only those within the cell. By the forces that set off that motion, the phonons' mean energy is 49 meV, and so the Huang–Rhys factor is 56. That makes the band 0.87 eV wide at half its height in the cold, and 1.01 eV at 300 K. The two states' parabolas cross 1.2 eV up, which is the classical barrier to capture without light. Any error in HSE06's gap passes into these energies.", "These further numbers aren't settled. A state at a charge of −2 isn't counted, since the whole cell rearranged. If it is counted, then by r²SCAN's own states, at 0, −1 and −2, without the trapped one, the uncounted state at a charge of −2 misses being stable by 0.22 eV."], "on_the_method": {"known_error": "This sort of defect wasn't checked systematically, but donors' levels deeper than 0.1 eV were 0.4 eV from measured ones on average, and anion vacancies' 0.6 eV; formation energies were 0.5 eV off for Schottky and Frenkel pairs, nearly all in halides, and a like calculation of neutral oxygen vacancies was 0.8 eV off."}}, "run_times": {"this_property": ["Our DFT code, r²SCAN single point (10 atoms, 4×4×4 k-mesh): 11 s on 4 vCPUs (Intel Xeon).", "Our DFT code, HSE06 single point with band energies (10 atoms, 3×3×3 k-mesh, bands at 3 k-points): 26 s on 16 vCPUs (Intel Xeon).", "Our DFT code, r²SCAN single point with band energies (10 atoms, 5×5×5 k-mesh, bands at 4 k-points): 11 s on 4 vCPUs (Intel Xeon).", "Our DFT code, r²SCAN DFPT Γ-point phonons, permittivity and Born charges with their ground state (10 atoms, 4×4×4 k-mesh): 1.8 min on 16 vCPUs (AMD EPYC).", "pydefect, finite-size charge corrections, 21 runs: 1 to 3 s each on 4 vCPUs, summing to 45 s.", "Its runs, timed or not, include those on the perfect crystal, and any on an element, but not those behind its hull of competing phases."]}}